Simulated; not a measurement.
{"formula": "MnPdTe6", "space_group": "R-3", "property": "Bader charges", "method": {"name": "r²SCAN+rVV10, with Bader's analysis of the density", "program": "our DFT code", "known_error": "In our tests on over 100 crystals, our DFT code's and VASP's mean charges of an element differed by 0.01 e in the median, and by about 0.3 e at most, in perchlorates, where our DFT code's match a calculation with all the electrons."}, "notes": ["A Bader charge is not an oxidation state: in a salt it's usually smaller, and in an alloy it also counts how the atoms share the space.", "Our own script averages the atoms' charges, and gives any maximum of the density on a bond between two like atoms of a non-metal or metalloid to those atoms.", "Electrons between the atoms, as in an electride, count as an atom's unless the density has a maximum there.", "The values leave out spin–orbit coupling.", "The remaining notes are on the crystal's structure and ground state.", "r²SCAN+rVV10 can give a metal moments that are too large, or that the real one lacks, and can choose the wrong order."], "structure": {"cell": {"a": 6.713, "c": 15.794}, "sites": [["Mn", "3a", 0, 0, 0], ["Pd", "3b", 0, 0, 0.5], ["Te", "18f", 0.0062, 0.3101, 0.7488]], "relaxed_in": "r²SCAN+rVV10", "starting_structure": "a calculated one from the Alexandria database"}, "values": {"mean_charges_e": {"Mn": 0.71, "Pd": -0.17, "Te": -0.09}, "mean_basin_volumes_Å3": {"Mn": 12.1, "Pd": 18.4, "Te": 29.2}}, "ground_state": {"method": "r²SCAN+rVV10", "program": "our DFT code", "energy_above_hull_meV_per_atom": 124, "magnetic_order": "ferromagnetic"}, "run_times": {"this_property": ["Our DFT code, r²SCAN+rVV10 single point with Bader charges (8 atoms, 8×8×8 k-mesh, spin-polarised): 82 s on 16 vCPUs (Intel Xeon)."]}}